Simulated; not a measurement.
{"formula": "Ca3Cu2Zn2As4", "space_group": "P-3m1", "property": "point defect", "of": {"defect": "C on As's site", "site": ["As", "2d", "1/3", "2/3", 0.3876]}, "method": {"name": "HSE06 supercell at one k-point, with the atoms held where r²SCAN left them after a search in PBEsol, and corrected for its size", "program": "VASP 6.6.1, with our DFT code for the band gap and the permittivities, and pydefect 0.10.1 for the correction"}, "notes": ["Only the nearest neighbours are listed, so longer bonds may be left out.", "A shallow level's depth isn't the hybrid's own, since the model takes its mass and permittivity from the study in r²SCAN."], "caution": "Some of these results are doubtful; see the notes after them.", "structure": {"cell": {"a": 4.155, "c": 14.911}, "sites": [["Ca", "1a", 0, 0, 0], ["Ca", "2c", 0, 0, 0.2661], ["Cu", "2d", "1/3", "2/3", 0.1347], ["Zn", "2d", "1/3", "2/3", 0.5616], ["As", "2d", "1/3", "2/3", 0.3876], ["As", "2d", "1/3", "2/3", 0.8669]], "relaxed_in": "r²SCAN", "starting_structure": "a calculated one from the Open Quantum Materials Database"}, "values": {"host_band_gap_eV": 0.67, "stable_charges": [0, -1], "transition_levels": [{"charges": "0/-1", "above_valence_band_eV": 0.0, "below_conduction_band_eV": 0.67, "kind": "shallow acceptor"}]}, "ground_state": {"method": "r²SCAN", "program": "our DFT code", "energy_above_hull_meV_per_atom": 0, "magnetic_order": "none"}, "notes_on_the_results": {"notes": ["Charges from +1 to −1 were calculated, in a supercell of 77 atoms whose images lie 11.0 Å apart. There, at one mean-value k-point, away from Γ, VASP relaxed nine defect structures with PBEsol, and then, with r²SCAN, the best at each charge that the defect held. A relaxation stops, often at its first step in the second functional, once it is predicted to gain under 4 meV more in the first or 8 meV in the second, and that gain is counted. One that runs out of steps may have up to 50 meV left. The size correction (after Kumagai and Oba) uses a static permittivity of 17 to 21 by axis, from our DFT code's perturbation theory with r²SCAN. That functional gives this crystal a direct gap of only 0.21 eV, so the permittivity is a rough one, from a coarse k-mesh that avoids the points of high symmetry. Of two sites it is on the one that is lowest at a charge of −1, by 0.97 eV in PBEsol. Its other charges were started only there, and on another site its levels may differ.", "VASP then ran HSE06 on two of the defect's structures and on the perfect cell, with the atoms held. Those are the states that were stable in r²SCAN or might become so, and the hybrid hasn't tested any other charge. The valence-band top is the perfect cell's highest level, moved by r²SCAN's step from its k-point to the true top, and the gap of 0.7 eV is HSE06's by our DFT code.", "As the Fermi level rises through the gap, the defect's charge goes from 0 to −1. (0/−1) is shallow: no deeper state of its hole was found, and a hydrogen-like model with a calculated band mass of 0.25 free-electron masses binds it by under 0.01 eV. No positive state was found to be stable in the gap.", "Counting from the valence-band top, the study from r²SCAN's energies, in the same gap, has (0/−1) shallow, under 0.01 eV from the valence-band top by a hydrogen-like model.", "At a charge of −1, it has 4 Zn at 2.10 to 2.32 Å and 3 Ca at 2.84 Å, where As had 4 Zn at 2.52 to 2.59 Å and 3 Ca at 3.01 Å.", "In HSE06 some of the charge is in a band at a charge of 0, so that state is left out.", "These further numbers aren't settled. A state at a charge of 0 isn't counted, since some of the charge is in a band. If it is counted, then by HSE06's own states, at 0 and −1, (0/−1) lies 0.31 eV inside the valence band. The energy of so spread a hole depends on the cell. At its one k-point, the perfect crystal's highest filled level lies 0.50 eV below the valence-band top, and the hole gains up to 0.08 eV by exchange with itself.", "The remaining notes are on the crystal's structure and ground state.", "In r²SCAN, a gap as narrow as this crystal's is often half the real one, or less."], "on_the_method": {"known_error": "Only two deep acceptors' levels were checked, which were 0.06 and 0.13 eV deeper than measured."}}, "run_times": {"this_property": ["Our DFT code, r²SCAN single point (11 atoms, 72 k-points): 8 s on 4 vCPUs (AMD EPYC).", "Our DFT code, HSE06 single point with band energies, 3 runs (11 atoms, 98 k-points): from 69 s (bands at 1 k-point) to 2.2 min (bands at 4 k-points) on 16 vCPUs (AMD EPYC), summing to 4.7 min.", "Our DFT code, r²SCAN single point with band energies (11 atoms, 98 k-points, bands at 4 k-points): 7 s on 4 vCPUs (AMD EPYC).", "Our DFT code, r²SCAN DFPT permittivity and Born charges with their ground state (11 atoms, 54 k-points): 3.0 min on 16 vCPUs (AMD EPYC).", "Our DFT code, r²SCAN DFPT Γ-point phonons with their ground state (11 atoms, 54 k-points): 8.1 min on 16 vCPUs (AMD EPYC).", "pydefect, finite-size charge corrections, 9 runs: 2 to 4 s each on 4 vCPUs (AMD EPYC), summing to 22 s.", "Its runs, timed or not, include those on the perfect crystal, and the semilocal search for the defect's structures."]}}